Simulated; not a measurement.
{"formula": "Cd4MnTe5", "space_group": "I-4", "property": "altermagnetism and spin splitting", "method": {"name": "r²SCAN+rVV10", "program": "dft", "known_error": "Its classing of a given order agreed with a second analysis for all 137 antiferromagnets in our tests, so it is as sure as the calculated order and structure."}, "notes": ["The values leave out spin–orbit coupling.", "The remaining notes are on the crystal's structure and ground state.", "Without a U, the gap in r²SCAN+rVV10 of a compound with moments on an open d shell can be several times too narrow.", "With spin–orbit coupling a gap in r²SCAN+rVV10 is usually too narrow, so it needn't be nearer the real one than the gap without.", "r²SCAN+rVV10 can choose the wrong magnetic order, or give one to a crystal that really has none."], "caution": "The crystal's structure or ground state is in some doubt; see the notes after the results.", "structure": {"cell": {"a": 10.23, "c": 6.471}, "sites": [["Cd", "8g", 0.1003, 0.2981, 0.5006], ["Mn", "2a", 0, 0, 0], ["Te", "2c", 0, 0.5, 0.25], ["Te", "8g", 0.0969, 0.8051, 0.7582]], "relaxed_in": "r²SCAN+rVV10", "starting_structure": "a calculated one from the Materials Project"}, "values": {"is_altermagnet": false, "largest_spin_moment_within_a_sphere_μB": 4.37}, "ground_state": {"method": "r²SCAN+rVV10", "program": "dft", "energy_above_hull_meV_per_atom": 7, "magnetic_order": "antiferromagnetic"}, "notes_on_the_results": {"notes": ["In the calculated order, spins are parallel out to 6.47 Å, and opposed in all of the Mn–Mn pairs at 7.92 Å and in none at 10.23 Å. The real crystal's pattern can be another.", "It isn't an altermagnet, since a translation takes one spin's atoms to the other's, which makes the two spins' bands the same at every k-point. None of the orders that were searched is one.", "The remaining notes are on the crystal's structure and ground state.", "The ground state's band edges weren't searched for again with spin–orbit coupling, so its gap with that may be too wide."]}}